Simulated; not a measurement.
{"formula": "CdS", "space_group": "F-43m", "property": "point defect", "of": {"defect": "interstitial S"}, "method": {"name": "r²SCAN supercell at one k-point, searched from several starting structures in PBEsol, corrected for its size, and set against HSE06's band edges, with the energies of the states that are stable or nearly so from a larger supercell of 128 atoms", "program": "VASP 6.6.1, with our DFT code for the band edges and the permittivity, and pydefect 0.10.1 for the correction", "known_error": "This sort of defect wasn't checked systematically, but donors' levels deeper than 0.1 eV were 0.4 eV from measured ones on average, and anion vacancies' 0.6 eV; formation energies were 0.5 eV off for Schottky and Frenkel pairs, nearly all in halides, and a like calculation of neutral oxygen vacancies was 0.8 eV off; those tests had no larger supercell."}, "notes": ["The remaining notes are on the crystal's structure and ground state.", "The gap in r²SCAN is typically 20 to 30% too narrow, by our tests."], "caution": "Some of these results are doubtful; see the notes after them.", "structure": {"cell": {"a": 5.878}, "sites": [["Cd", "4a", 0, 0, 0], ["S", "4c", 0.25, 0.25, 0.25]], "relaxed_in": "r²SCAN", "starting_structure": "a measured one from the Crystallography Open Database"}, "values": {"host_band_gap_eV": 2.11, "stable_charges": [2, 1, 0], "transition_levels": [{"charges": "+2/+1", "above_valence_band_eV": 0.21, "below_conduction_band_eV": 1.9}, {"charges": "+1/0", "above_valence_band_eV": 0.67, "below_conduction_band_eV": 1.44}], "formation_energy_with_fermi_level_at_valence_band_top_eV": {"+3": 1.12, "+2": 0.73, "+1": 0.94, "0": 1.61}, "formation_energy_with_fermi_level_in_mid_gap_eV": 1.61, "growth_for_these_energies": {"favours_the_defect": "most", "chemical_potentials_from_elements_at_0_K_eV": {"S": 0.0}, "in_equilibrium_with": ["elemental S"]}, "opposite_growth": {"chemical_potentials_from_elements_at_0_K_eV": {"S": -1.61}, "in_equilibrium_with": ["elemental Cd"], "adds_to_formation_energy_eV": 1.61}, "unpaired_electrons": {"+2": 0, "+1": 1, "0": 0}, "capture_of_a_carrier": {"charge_before": 1, "captures": "electron", "zero_phonon_line_eV": 1.44, "relaxation_energy_eV": 0.44, "mean_phonon_energy_meV": 36, "huang_rhys_factor": 12.2, "classical_barrier_to_nonradiative_capture_eV": 0.58, "emission_peak_if_radiative_eV": 1.0, "emission_width_at_300_K_eV": 0.38}}, "ground_state": {"method": "r²SCAN", "program": "our DFT code", "energy_above_hull_meV_per_atom": 0, "magnetic_order": "none"}, "notes_on_the_results": {"notes": ["Charges from +4 to −2 were calculated, in a supercell of 54 atoms whose images lie 12.5 Å apart. There, at one mean-value k-point, away from Γ, VASP relaxed 29 defect structures with PBEsol, and then, with r²SCAN, the best at each charge that the defect held. A relaxation stops, often at its first step in the second functional, once it is predicted to gain under 4 meV more in the first or 8 meV in the second, and that gain is counted. One that runs out of steps may have up to 50 meV left. The size correction (after Kumagai and Oba) uses a static permittivity of 9.1.", "Aligned by the mean electrostatic potential, HSE06's valence-band top lies 0.38 eV below r²SCAN's, and its conduction-band bottom 0.20 eV above r²SCAN's, whose gap is 1.53 eV with the supercell's settings. Unless it is said below, a deep level stays put while those edges move, so its depth changes by that edge's shift.", "With r²SCAN, VASP also relaxed the states that are stable or nearly so in a larger supercell, of 128 atoms whose images lie 16.6 Å apart, and corrected them likewise. That changed their energies by +0.02 eV at +2, +0.03 eV at +1 and +0.02 eV at 0. The results include those changes, while the structures, the relaxation that follows a capture and any other state's energy are the first cell's. Counting from the valence-band top, the first cell alone gave (+2/+1) at 0.19 eV; (+1/0) at 0.67 eV.", "At a charge of 0, it has 1 S at 2.13 Å and 1 Cd at 2.47 Å, and one S atom has moved 1.1 Å away from it. At a charge of +1, with one unpaired electron and 82% of the atoms' spin on two S, it has 1 S at 2.03 Å, and one S atom has moved 1.1 Å away from it. At a charge of +2, it has 2 S at 2.08 Å, and 2 S atoms have moved 0.9 Å off their sites.", "At a charge of +1 the defect can capture an electron from the conduction-band bottom, which frees 1.44 eV. The atoms then move, by 3.5 amu^½ Å in mass-weighted distance, and give 0.44 eV to phonons, so the emission peaks at 1.00 eV. Of that relaxation, 0.14 eV is the correction for the cell's size, mostly for the ions' polarisation beyond it. The motion and its forces are only those within the cell. By the forces that set off that motion, the phonons' mean energy is 36 meV, and so the Huang–Rhys factor is 12. That makes the band 0.29 eV wide at half its height in the cold, and 0.38 eV at 300 K. The two states' parabolas cross 0.58 eV up, which is the classical barrier to capture without light. Any error in HSE06's gap passes into these energies. Stiff modes rule the phonons' mean energy, so the Huang–Rhys factor is a lower bound. In our tests in GaN, this method's emission peaks were 0.15 to 0.9 eV too low.", "That near the valence-band top, and at so high a charge, (+2/+1) may not lie in the gap at all, given the error of the correction for the cell's size.", "With the Fermi level at the valence-band top, the formation energy is 2.40 eV at a charge of +4, 5.02 eV at −1 and 7.24 eV at −2. By these runs those charges are never stable, and in a larger cell the defect may not keep them.", "At a charge of +3, where it isn't stable, the last carriers may be the band's own, which only so small a cell holds near the defect. The size correction reaches 1.9 eV in the first supercell, so the energy at a charge of +3 is less sure. The level (+2/+1) lies inside r²SCAN's own valence band, and would leave the gap if it moved with that edge to HSE06's. Each charge's spin was chosen in PBEsol, at a k-point that splits degenerate levels, so a higher one may be the true one. Only the nearest neighbours are listed, so longer bonds may be left out.", "Another form of this crystal is 3 meV per atom lower, so this one may be unstable to a distortion that this supercell can't hold."]}, "run_times": {"this_property": ["Our DFT code, r²SCAN single point (2 atoms, 6×6×6 k-mesh): 3 s on 4 vCPUs (AMD EPYC).", "Our DFT code, HSE06 single point (2 atoms, 6×6×6 k-mesh): 4 s on 16 vCPUs (AMD EPYC).", "Our DFT code, r²SCAN single point with band energies (2 atoms, 7×7×7 k-mesh, bands at 4 k-points): 4 s on 4 vCPUs (AMD EPYC).", "Our DFT code, r²SCAN DFPT Γ-point phonons, permittivity and Born charges with their ground state (2 atoms, 7×7×7 k-mesh, 9×9×9 k-mesh for the density and further k-points of its own for the field's response): 11 s on 4 vCPUs (AMD EPYC).", "pydefect, finite-size charge corrections, 32 runs: 2 to 4 s each on 4 vCPUs, summing to 72 s.", "Its runs, timed or not, include those on the perfect crystal, and any on an element, but not those behind its hull of competing phases."]}}